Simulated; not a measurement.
{"formula": "RbNaTeF6", "space_group": "P312", "property": "effective masses", "method": {"name": "r²SCAN without spin–orbit coupling or phonons, as the bare bands' conductivity masses, averaged over each edge's carriers at 300 K", "program": "The DFT code and BoltzTraP2 26.3.1", "known_error": "We have no test on bands as narrow as its holes', whose masses depend strongly on the functional, and whose real carriers often hop as small polarons, while in our tests the electrons' masses of 12 semiconductors were 8% off HSE06's."}, "notes": ["A carrier's mass is the harmonic mean over directions.", "The distance to the next band is the least at one k-point, among the states within 0.1 eV of the edge.", "Spin–orbit coupling on its heavy atoms can change the masses markedly.", "Coordinates of k are in the reciprocal axes of the conventional cell.", "The remaining notes are on the crystal's structure and ground state.", "The gap of a halide in r²SCAN is typically 25 to 35% too narrow, by our tests.", "With spin–orbit coupling a gap in r²SCAN is usually too narrow, so it needn't be nearer the real one than the gap without."], "values": {"electron_mass_mₑ": 1.6, "electron_masses_by_direction_mₑ": {"in the ab plane": 1.6, "along c": 1.6}, "electron_density_of_states_mass_mₑ": 1.5, "effective_density_of_conduction_states_at_300_K_per_cm3": 4.5e+19, "conduction_bottom_at": "A", "distance_to_the_next_conduction_band_eV": 0.9, "hole_mass_mₑ": 15, "hole_masses_by_direction_mₑ": {"in the ab plane": 12, "along c": 38}, "hole_density_of_states_mass_mₑ": 17, "effective_density_of_valence_states_at_300_K_per_cm3": 1.8e+21, "valence_top_at": "near k = (0.66, −0.33, 0.25)", "distance_to_the_next_valence_band_eV": 2.76}, "structure": {"cell": {"a": 5.921, "c": 5.852}, "sites": [["Rb", "1a", 0, 0, 0], ["Na", "1d", "1/3", "2/3", 0.5], ["Te", "1f", "2/3", "1/3", 0.5], ["F", "6l", 0.3882, 0.0277, 0.6973]], "relaxed_in": "r²SCAN", "starting_structure": "a calculated one from the Alexandria database"}, "ground_state": {"method": "r²SCAN", "program": "dft", "energy_above_hull_meV_per_atom": 99, "magnetic_order": "none"}, "run_times": {"this_property": ["r²SCAN single point with band energies, 3 runs (9 atoms, 4×4×4 k-mesh): from 5 s (bands at 1 k-point) to 12 s (bands at 44 k-points) on 4 vCPUs (AMD EPYC), summing to 25 s.", "r²SCAN single point with band energies, 2 runs (9 atoms, 4×4×4 k-mesh, bands at 320 k-points): 10 to 18 s each on 16 vCPUs.", "BoltzTraP2, band interpolation and Boltzmann transport (9 atoms, 2 bands, 144 irreducible k-points): 2 s on 4 vCPUs (Intel Xeon).", "Together these used 9.3 vCPU-minutes."]}}